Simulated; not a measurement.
{"formula": "BiPaS4", "space_group": "C2/m", "property": "spin–orbit splittings at the band edges", "method": {"name": "r²SCAN with spin–orbit coupling", "program": "dft", "known_error": "In our tests on 11 semiconductors with no atom heavier than tellurium, r²SCAN's split-off energies were typically 5% under the measured ones (in Carrier and Wei, arXiv:cond-mat/0403409), while its gaps are usually too narrow, and its spin splittings have had only one test against measurement (Sakano et al., arXiv:1205.3005)."}, "notes": ["The bands, and so the gap, were made self-consistent with spin–orbit coupling, with no atom moved.", "The crystal has an inversion, which with time reversal keeps every level twofold, so no band's spins are split.", "Coordinates of k are in the reciprocal axes of the conventional cell.", "The remaining notes are on the crystal's structure and ground state.", "Few compounds of Pa have been made, so a missing competing phase is likelier than usual.", "Without spin–orbit coupling, the gap in r²SCAN+rVV10 of a compound of Pb, Bi or Po can be far wider than the real one, as it is in PbTe and Bi₂Te₃.", "With spin–orbit coupling a gap in r²SCAN+rVV10 is usually too narrow, so it needn't be nearer the real one than the gap without."], "values": {"r²SCAN_gap_without_the_coupling_eV": 1.63, "r²SCAN_gap_with_the_coupling_eV": 1.45, "valence_top_at": "zone-boundary point k = (0, 0, 0.5)", "conduction_bottom_at": "zone-boundary point k = (0.5, 0.5, −0.5)", "valence_spin_splitting_meV": 0, "valence_spin_splitting_coefficient_α_eV_Å": 0, "conduction_spin_splitting_meV": 0, "conduction_spin_splitting_coefficient_α_eV_Å": 0}, "structure": {"cell": {"a": 13.56, "b": 4.058, "c": 6.947, "beta": 121.2}, "sites": [["Bi", "2a", 0, 0, 0], ["Pa", "2d", 0, 0.5, 0.5], ["S", "4i", 0.1224, 0, 0.773], ["S", "4i", 0.3763, 0, 0.6872]], "relaxed_in": "r²SCAN+rVV10", "starting_structure": "a calculated one from the Alexandria database"}, "ground_state": {"method": "r²SCAN+rVV10", "program": "dft", "energy_above_hull_meV_per_atom": 37, "magnetic_order": "none"}, "notes_on_the_results": {"notes": ["Without the coupling, neither edge is a threefold level that lies clear of the other bands, so no split-off energy is given."]}, "run_times": {"this_property": ["r²SCAN single point, 2 runs (6 atoms): 5 s (60 k-points) and 11 s (240 k-points) on 4 vCPUs (Intel Xeon).", "r²SCAN single point with band energies, 2 runs (6 atoms, 60 k-points): 11 s (bands at 59 k-points) and 13 s (bands at 117 k-points) on 4 vCPUs (Intel Xeon).", "r²SCAN+SOC single point with band energies (6 atoms, 60 k-points, with a search for the band edges over many further k-points): 10 s on 16 vCPUs (AMD EPYC).", "Together these used 5.3 vCPU-minutes."]}}